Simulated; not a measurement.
{"reaction": "Hf(tBu)(NMe2)3 → HfH(NMe2)3 + Me2C=CH2", "what": "β-Hydride elimination from tBu in (tert-butyl)tris(dimethylamido)hafnium, in the gas", "ligands": {"tBu": "tert-butyl", "NMe2": "dimethylamido"}, "about": "Each species is calculated as one uncharged molecule in vacuum, in its lowest form found, whatever its form in a real solid, liquid or vapour. Molecules are chosen to fill series, and some have never been made.", "series": ["β-Hydride elimination from tBu in M(tBu)(NMe2)3, in the gas", "β-Hydride elimination from X in Hf(NMe2)3X, in the gas", "β-Hydride elimination from tBu in Hf(tBu)Z3, in the gas"], "method": {"program": "The DFT code, in Gaussian basis sets, with all electrons and scalar relativity (X2C).", "structures": "Shapes, conformers and spins were searched with the learned potential OrbMol-v2. The lowest few of each spin were then relaxed in PBE0-D3(BJ), which also gave the harmonic vibrations. That used x2c-TZVPPall on C and H, and the energies' basis on other atoms.", "energies": "Single points on those structures, each with a search for lower electronic states, in x2c-TZVPPall (quadruple zeta from K on) with added diffuse functions, and with no counterpoise correction. Open shells are unrestricted, and so is a singlet where that lowers it. Each species has the spin that is lowest in ωB97M-V, which is the main method. ωB97M(2) is a double hybrid.", "CCSD(T)": "On restricted Hartree–Fock orbitals, in x2c-TZVPPall, plus MP2's change on going to x2c-QZVPPall with added diffuse functions. Hf to Hg instead have cc-pwCVTZ-PP and cc-pwCVQZ-PP, with core potentials. The valence is correlated, with any shells just under it, and the rest is frozen. It isn't extrapolated to a complete basis.", "thermal_terms": "An ideal gas at 1 bar, of rigid rotors with PBE0-D3(BJ)'s unscaled harmonic vibrations. The entropy of modes under about 100 cm⁻¹ is damped by Grimme's formula. Only one conformer counts, so entropies and free energies of floppy molecules are rough. All the methods share these terms, and the spin–orbit shift.", "charges_and_bond_orders": "Intrinsic charges and spin populations come from the DFT code's own form of intrinsic atomic orbitals, and bond orders are Wiberg–Mayer indices in similar orbitals.", "spin_orbit_coupling": "Its shift is that of self-consistent two-component PBE0, in a triple-zeta basis with spin–orbit core potentials on heavy atoms. A light degenerate radical has its first-order lowering instead, and a free F, Cl or Br atom has its hydride's shift plus that lowering (an atom's from the DFT code's built-in PBE atom)."}, "check_against_measurements": "This kind of step is unchecked, as the check had no such case. On 16 measured enthalpies of reductive elimination (of H2, CH4, SiH4 or a halogen, mostly from groups 13 and 14), ωB97M-V is off by a mean of 11 kJ/mol (3.7%), and passes the marks that were set beforehand.", "check_of_the_search": "Of 139 random reactions that were searched again, with 2.5 times the effort and other random starts, 0 of 263 species and 2 of 32 saddles came out over 4 kJ/mol lower. The largest fall in a barrier was 41 kJ/mol (13%). The reaction enthalpies moved by a mean of 0.1 kJ/mol (0.04%). That leaves out 1 whose repeat hadn't ended.", "products_less_reactants": {"enthalpy_at_298_K_kJ_per_mol": {"ωB97M-V": 86.6, "PBE0-D3(BJ)": 96.2, "r²SCAN-D4": 87.3, "ωB97M(2)": 91.0, "CCSD(T)": 88.3}, "agreement": "The 5 values agree on its sign. They span 10 kJ/mol, or 11% of ωB97M-V's.", "its_parts_kJ_per_mol": {"ωB97M-V electronic energy": 102.2, "spin–orbit shift": 0.2, "PBE0-D3(BJ) zero-point energy": -15.9, "heating to 298 K": 0.1}, "PBE0-D3(BJ)_entropy_at_298_K_J_per_mol_K": 180, "ωB97M-V_Gibbs_energy_at_1_bar_kJ_per_mol": {"298 K": 33, "500 K": -5, "700 K": -43}, "D3(BJ)_dispersion's_part_of_PBE0's_value_kJ_per_mol": 27.3}, "barrier": {"path": "One step, in the reactant's spin, in which a hydrogen moves from the ligand's β carbon to the centre, through a four-membered ring. No other mechanism was searched, and one may be faster.", "search": "It's the lowest found in 40 tries with the learned potential OrbMol-v2, refined in PBE0-D3(BJ). Only the potential's own saddle, which lies close by, was followed downhill to both sides.", "check_against_measurements": "This reaction counts as unchecked, as the check had too few cases like it. A check on 9 measured activation energies (of β-hydride elimination from alkyls of B, Al and Ga, and of the decay of SiH4, Si2H6 and GeH4) missed its marks, as only 5 gave a saddle in PBE0. With ωB97M-V added for such saddles, 9 of the same cases give one, and ωB97M-V is off by a mean of 10 kJ/mol (6.3%), and most on Si2H6, whose saddle lies under its products. Its changes between like molecules are 83% off, and too few are clear for a verdict.", "from_the_separate_reactants_to_the_saddle_without_tunnelling": {"enthalpy_at_298_K_kJ_per_mol": {"ωB97M-V": 141.7, "PBE0-D3(BJ)": 138.7, "r²SCAN-D4": 129.7, "ωB97M(2)": 142.6, "CCSD(T)": 144.2}, "agreement": "The 5 values agree on its sign. They span 15 kJ/mol, or 10% of ωB97M-V's.", "its_parts_kJ_per_mol": {"ωB97M-V electronic energy": 154.8, "spin–orbit shift": 0.3, "PBE0-D3(BJ) zero-point energy": -11.8, "heating to 298 K": -1.7}, "PBE0-D3(BJ)_entropy_at_298_K_J_per_mol_K": -5, "ωB97M-V_Gibbs_energy_at_1_bar_kJ_per_mol": {"298 K": 143, "500 K": 144, "700 K": 144}, "D3(BJ)_dispersion's_part_of_PBE0's_value_kJ_per_mol": -2.6}, "saddle_in_PBE0-D3(BJ)": {"imaginary_wavenumber_cm⁻¹": 287, "breaking": [{"bond": "C–H", "length_Å": 1.783, "order": 0.26}, {"bond": "Hf–C", "length_Å": 2.53, "order": 0.33}], "forming": [{"bond": "Hf–H", "length_Å": 1.888, "order": 0.54}], "moving_hydrogen's_intrinsic_charge_e": -0.2, "centre's_intrinsic_charge_e": 1.24, "atoms_Å": "Hf 0.000 0.000 0.000; C -0.885 2.393 -0.530; C 0.349 2.505 0.063; C 1.546 2.907 -0.754; C 0.506 2.632 1.552; H -1.284 0.770 -1.151; H -1.032 2.681 -1.562; H -1.786 2.392 0.074; H 2.464 2.455 -0.376; H 1.440 2.621 -1.802; H 1.677 3.996 -0.721; H 0.786 3.661 1.808; H -0.410 2.387 2.090; H 1.314 2.002 1.940; C -0.036 -2.836 -0.735; N -0.560 -1.566 -1.187; C -1.378 -1.741 -2.354; H 0.581 -2.717 0.162; H -0.841 -3.545 -0.485; H 0.595 -3.315 -1.499; H -1.758 -0.780 -2.699; H -2.242 -2.396 -2.156; H -0.816 -2.207 -3.179; C 2.673 -0.325 -1.443; N 2.039 -0.215 -0.156; C 2.997 -0.214 0.912; H 1.925 -0.383 -2.239; H 3.292 -1.232 -1.511; H 3.330 0.531 -1.665; H 3.635 -1.111 0.886; H 2.505 -0.202 1.889; H 3.673 0.656 0.875; C -2.098 -1.138 1.836; N -0.817 -0.466 1.810; C -0.268 -0.350 3.134; H -2.498 -1.249 0.826; H -2.834 -0.577 2.430; H -2.020 -2.142 2.278; H -0.145 -1.334 3.610; H -0.916 0.247 3.794; H 0.711 0.132 3.123"}}, "rates": {"method": "Transition-state theory for this one path, with no tunnelling or recrossing. It's capped where the step or its reverse would outrun the collisions of hard spheres 5 Å across. It's the forward rate alone, in the high-pressure limit, so a small molecule at a reactor's pressure can be far slower, and a surface far faster. The rates aren't checked against measurements, and an error of 10 kJ/mol changes one 8-fold at 300 °C. The methods share their entropies, whose error can be tenfold too, and isn't in the spread.", "200 °C": {"log10_of_the_rate_per_s": {"ωB97M-V": -2.9, "PBE0-D3(BJ)": -2.5, "r²SCAN-D4": -1.5, "ωB97M(2)": -3.0, "CCSD(T)": -3.1}, "spread_across_methods_in_powers_of_ten": 1.6, "in_ωB97M-V": {"set_by": "the saddle", "ΔH_kJ_per_mol": 141, "log10_of_the_prefactor_of_exp(−ΔH/RT)_per_s": 12.7}}, "300 °C": {"log10_of_the_rate_per_s": {"ωB97M-V": 0.0, "PBE0-D3(BJ)": 0.2, "r²SCAN-D4": 1.1, "ωB97M(2)": -0.1, "CCSD(T)": -0.3}, "spread_across_methods_in_powers_of_ten": 1.3, "in_ωB97M-V": {"set_by": "the saddle", "ΔH_kJ_per_mol": 141, "log10_of_the_prefactor_of_exp(−ΔH/RT)_per_s": 12.8}}, "400 °C": {"log10_of_the_rate_per_s": {"ωB97M-V": 2.0, "PBE0-D3(BJ)": 2.2, "r²SCAN-D4": 2.9, "ωB97M(2)": 1.9, "CCSD(T)": 1.8}, "spread_across_methods_in_powers_of_ten": 1.1, "in_ωB97M-V": {"set_by": "the saddle", "ΔH_kJ_per_mol": 141, "log10_of_the_prefactor_of_exp(−ΔH/RT)_per_s": 12.9}}}, "species": [{"species": "Hf(tBu)(NMe2)3", "name": "(tert-butyl)tris(dimethylamido)hafnium", "formula": "C10H27HfN3", "spin": "singlet", "starts_relaxed": {"by the learned potential": 40, "by DFT, until clearly higher": 2}, "in_PBE0-D3(BJ)": {"bonds_to_the_centre": [{"ligand": "tBu", "count": 1, "distances_Å": {"Hf–C": 2.266}, "bond_order": 0.7, "relaxed_force_constant_N_per_m": 164, "ligand's_intrinsic_charge_e": -0.43}, {"ligand": "NMe2", "count": 3, "distances_Å": {"Hf–N": 2.026}, "bond_order": 1.0, "relaxed_force_constant_N_per_m": 303, "ligand's_intrinsic_charge_e": -0.31}], "angles_degrees": {"C–Hf–N": [106], "N–Hf–N": [113]}, "centre's_charge_e": {"intrinsic": 1.35, "Bader": 2.37}, "dipole_moment_D": 1.78, "highest_filled_level_eV": -5.7, "orbital_gap_eV": 5.38, "zero_point_energy_kJ_per_mol": 955.3, "entropy_at_298_K_J_per_mol_K": 640, "strongest_harmonic_infrared_bands_[cm⁻¹,km/mol]": [[986, 331], [1294, 156], [2966, 519], [2971, 434], [3006, 265]], "atoms_Å": "Hf 0.000 0.000 0.000; C -1.629 2.551 -0.829; C -0.185 2.208 -0.475; C 0.710 2.568 -1.657; C 0.237 3.042 0.732; H -2.325 2.297 -0.023; H -1.964 2.037 -1.734; H -1.739 3.630 -1.019; H 1.770 2.413 -1.435; H 0.468 1.986 -2.553; H 0.595 3.630 -1.926; H 0.194 4.118 0.498; H -0.419 2.882 1.593; H 1.262 2.826 1.047; C 0.062 -1.794 -2.587; N -0.662 -0.982 -1.644; C -2.060 -0.873 -1.986; H 1.111 -1.885 -2.297; H -0.351 -2.810 -2.647; H 0.029 -1.370 -3.601; H -2.598 -0.251 -1.263; H -2.554 -1.855 -2.004; H -2.205 -0.412 -2.974; C 2.898 -0.187 -0.722; N 1.965 -0.330 0.369; C 2.624 -0.681 1.600; H 2.384 0.083 -1.651; H 3.449 -1.119 -0.914; H 3.640 0.600 -0.528; H 3.181 -1.625 1.506; H 1.900 -0.809 2.408; H 3.344 0.089 1.912; C -2.392 -1.067 1.748; N -1.167 -0.321 1.626; C -0.772 0.281 2.876; H -2.661 -1.534 0.798; H -3.230 -0.427 2.058; H -2.304 -1.869 2.494; H -0.606 -0.474 3.659; H -1.531 0.983 3.251; H 0.159 0.848 2.768"}}, {"species": "HfH(NMe2)3", "name": "tris(dimethylamido)hydridohafnium", "formula": "C6H19HfN3", "spin": "singlet", "starts_relaxed": {"by the learned potential": 32, "by DFT, until clearly higher": 1}, "in_PBE0-D3(BJ)": {"bonds_to_the_centre": [{"ligand": "H", "count": 1, "distances_Å": {"Hf–H": 1.872}, "bond_order": 0.78, "relaxed_force_constant_N_per_m": 151, "ligand's_intrinsic_charge_e": -0.39}, {"ligand": "NMe2", "count": 3, "distances_Å": {"Hf–N": 2.015}, "bond_order": 1.02, "relaxed_force_constant_N_per_m": 317, "ligand's_intrinsic_charge_e": -0.29}], "angles_degrees": {"H–Hf–N": [107, 108], "N–Hf–N": [111, 112]}, "centre's_charge_e": {"intrinsic": 1.27, "Bader": 2.35}, "dipole_moment_D": 2.06, "highest_filled_level_eV": -6.21, "orbital_gap_eV": 5.93, "zero_point_energy_kJ_per_mol": 656.1, "entropy_at_298_K_J_per_mol_K": 531, "strongest_harmonic_infrared_bands_[cm⁻¹,km/mol]": [[561, 232], [981, 352], [1633, 328], [2972, 527], [3013, 228]], "atoms_Å": "Hf 0.000 0.000 0.000; H -0.229 1.854 0.106; C -0.241 -0.043 -2.903; N 0.678 -0.415 -1.851; C 1.890 -1.005 -2.351; H 0.199 0.689 -3.593; H -0.562 -0.912 -3.495; H -1.146 0.421 -2.488; H 2.434 -0.319 -3.015; H 2.555 -1.274 -1.528; H 1.687 -1.920 -2.926; C 2.643 0.070 1.224; N 1.340 -0.526 1.411; C 1.273 -1.369 2.574; H 3.426 -0.688 1.081; H 2.934 0.696 2.078; H 2.654 0.721 0.340; H 0.275 -1.800 2.680; H 1.499 -0.811 3.494; H 1.990 -2.200 2.515; C -2.663 -1.676 -0.461; N -1.797 -0.849 0.334; C -2.336 -0.572 1.646; H -3.644 -1.207 -0.619; H -2.843 -2.650 0.015; H -2.220 -1.865 -1.441; H -1.659 0.076 2.220; H -3.300 -0.049 1.592; H -2.484 -1.489 2.233"}}, {"species": "Me2C=CH2", "name": "isobutene", "formula": "C4H8", "smiles": "C=C(C)C", "spin": "singlet"}], "run_times": ["search over shapes, conformers and spins, with the learned potential OrbMol-v2, 3 runs (12 to 41 atoms): 18 to 756 s each on 4 vCPUs (AMD EPYC, Intel Xeon).", "PBE0-D3(BJ) relaxations and vibrations, in the DFT code, 2 runs (29 to 41 atoms): 204 to 1,202 s each on 16 vCPUs (AMD EPYC).", "single points in four functionals, with PBE0's charges and bond orders, in the DFT code, 3 runs (29 to 41 atoms): 120 to 493 s each on 16 vCPUs (AMD EPYC).", "PBE0-D3(BJ) relaxations and vibrations, in the DFT code (12 atoms): 16 s on 4 vCPUs (AMD EPYC).", "single points in four functionals, with PBE0's charges and bond orders, in the DFT code (12 atoms): 53 s on 4 vCPUs (AMD EPYC).", "PBE0 single points without and with spin–orbit coupling, in the DFT code, 2 runs (41 atoms): 43 to 54 s each on 16 vCPUs (AMD EPYC).", "CCSD(T) in a triple-zeta basis, and MP2 in a quadruple-zeta one, in the DFT code, 3 runs (29 to 41 atoms): 48 to 134 s each on one H200.", "PBE0 single points without and with spin–orbit coupling, in the DFT code (29 atoms): 20 s on 8 vCPUs (AMD EPYC).", "PBE0 single points without and with spin–orbit coupling, in the DFT code (12 atoms): 4 s on 4 vCPUs (AMD EPYC).", "CCSD(T) in a triple-zeta basis, and MP2 in a quadruple-zeta one, in the DFT code (12 atoms): 16 s on 8 vCPUs (AMD EPYC).", "search for the saddle point, with the learned potential OrbMol-v2 (41 atoms): 2,425 s on 4 vCPUs (AMD EPYC).", "PBE0-D3(BJ) saddle search and vibrations, in the DFT code (41 atoms): 705 s on 16 vCPUs (AMD EPYC)."]}